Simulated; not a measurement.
{"formula": "Pb2V2O5(SeO3)2", "space_group": "P-1", "property": "relaxed structure and ground state", "method": {"name": "BLYP", "program": "dft", "in_general": "The crystal is relaxed with density functional theory in a plane-wave PAW code, using BLYP, a GGA functional, with spin. DFT starts from a learned potential's guess (PET-MAD or PET-OMat) where that lies near the starting structure, and from the starting structure too where the guess goes far. A few collinear magnetic orders are tried wherever a moment survives, and the relaxation keeps the starting symmetry unless such an order lowers it. All this is at 0 K, for perfectly ordered crystals, without zero-point energy, spin–orbit coupling, a Hubbard U or long-range dispersion forces.", "caveats": ["Spin–orbit coupling, which is left out, may narrow this gap. In our tests on 186 insulators with lead, pooled over methods from PBE and r²SCAN to hybrids and G₀W₀, it took 0.3 eV off the gap in the median, and up to 1.4."]}, "structure": {"cell": {"a": 7.115, "b": 7.414, "c": 10.399, "alpha": 98.22, "beta": 92.89, "gamma": 95.49}, "sites": [["Pb", "2i", 0.1202, 0.4471, 0.2377], ["Pb", "2i", 0.1909, 0.1448, 0.8728], ["V", "2i", 0.3193, 0.9434, 0.2581], ["V", "2i", 0.3299, 0.8331, 0.551], ["Se", "2i", 0.3321, 0.666, 0.963], ["Se", "2i", 0.3514, 0.402, 0.6006], ["O", "2i", 0.1248, 0.7558, 0.9273], ["O", "2i", 0.1124, 0.7408, 0.5442], ["O", "2i", 0.1223, 0.7884, 0.2299], ["O", "2i", 0.2473, 0.3979, 0.7458], ["O", "2i", 0.2539, 0.1258, 0.2006], ["O", "2i", 0.2584, 0.4716, 0.0338], ["O", "2i", 0.3227, 0.0068, 0.4368], ["O", "2i", 0.374, 0.9784, 0.6994], ["O", "2i", 0.4326, 0.6886, 0.3737], ["O", "2i", 0.4395, 0.8214, 0.101], ["O", "2i", 0.4517, 0.6334, 0.621]], "relaxed_in": "BLYP", "starting_structure": "a measured one from the Crystallography Open Database", "before_relaxation": {"space_group": "P-1", "cell": {"a": 6.832, "b": 7.181, "c": 9.857, "alpha": 96.03, "beta": 93.66, "gamma": 95.45}, "sites": [["Pb", "2i", 0.1366, 0.4492, 0.2531], ["Pb", "2i", 0.1778, 0.1435, 0.8967], ["V", "2i", 0.3343, 0.9421, 0.2479], ["V", "2i", 0.3427, 0.8411, 0.5517], ["Se", "2i", 0.3335, 0.6621, 0.953], ["Se", "2i", 0.3416, 0.403, 0.6021], ["O", "2i", 0.1173, 0.7511, 0.9223], ["O", "2i", 0.1202, 0.7345, 0.5298], ["O", "2i", 0.1332, 0.785, 0.2276], ["O", "2i", 0.2287, 0.3922, 0.7468], ["O", "2i", 0.2608, 0.1207, 0.175], ["O", "2i", 0.2685, 0.4733, 0.0389], ["O", "2i", 0.3345, 0.0283, 0.4327], ["O", "2i", 0.3615, 0.972, 0.7088], ["O", "2i", 0.4472, 0.7025, 0.3676], ["O", "2i", 0.451, 0.8193, 0.0872], ["O", "2i", 0.4632, 0.6279, 0.6275]]}}, "values": {"volume_Å3_per_atom": 15.86, "density_g_per_cm3": 5.24, "formation_energy_eV_per_atom": -1.618, "band_gap_eV": 2.5, "least_direct_gap_eV": 2.53, "magnetic_order": "none"}, "measured": ["Measured at an unlisted temperature: a = 6.832 Å, b = 7.181 Å, c = 9.857 Å, α = 96.03°, β = 93.66° and γ = 95.45° (Li et al., Inorganic Chemistry, 2010; COD 4315913). The relaxed volume is 13.0% larger. In the measured cell, the relaxed fractional coordinates put every atom within 0.26 Å of its measured place."], "notes_on_the_results": {"notes": ["Relaxed Pb₂V₂O₅(SeO₃)₂: space group P-1, 34 atoms in the primitive cell, 15.86 Å³ per atom, 5.24 g/cm³", "Neighbours: Pb1 and Pb2 have 6 O at 2.40 to 3.02 Å [1 more O at 3.20 to 3.27 Å]. V1 has 5 O at 1.65 to 2.21 Å [VO₅ square pyramid; 1 more O at 2.55 Å]. V2 has 6 O (5 at 1.63 to 2.19 and 1 at 2.63 Å) [VO₆ octahedron, uneven bonds, angles 71 to 108°]. Se1 and Se2 have 3 O at 1.72 to 1.79 Å [SeO₃ trigonal pyramid]. O1, O4 and O6 have 1 Se at 1.72 to 1.76 Å and 2 Pb (1 at 2.40 to 2.59 and 1 at 2.73 to 3.02 Å). O2 has 1 V at 1.63 Å. O3 has 1 V at 1.71 Å and 2 Pb at 2.54 Å. O5 has 1 V at 1.65 Å and 1 Pb at 2.63 Å (V–O–Pb 150°). O7 has 3 V (1 at 1.85, 1 at 1.87 and 1 at 2.63 Å, the nearest two 122° apart). O8 has 2 V at 1.75 and 2.21 Å (111° apart) and 1 Pb at 2.53 Å. O9 and O10 have 1 Se at 1.76 to 1.79 Å, 1 V at 2.02 to 2.19 Å (Se–O–V 114 to 129°) and 1 Pb at 2.61 to 2.89 Å. O11 has 1 Se at 1.77 Å and 1 V at 1.99 Å (Se–O–V 124°). The shortest V–V distance is 3.26 Å and Pb–V 3.78 Å.", "Formation energy: −1.618 eV per atom, from fcc Pb (space group Fm-3m), bcc V (space group Im-3m), trigonal Se (space group P3_121) and O₂ molecules.", "Magnetism: no moments survive from a start with parallel spins.", "Band gap (BLYP): 2.50 eV, indirect, from a point near k = (0.35, 0.09, −0.48) to a point near k = (0.44, 0.39, 0.35). At their nearest, the two edges' k-points lie 0.28 Å⁻¹ apart. The least direct gap is 2.53 eV, at a point near k = (0.37, 0.32, 0.34). Spin–orbit coupling, which is left out, may narrow this gap. In our tests on 186 insulators with lead, pooled over methods from PBE and r²SCAN to hybrids and G₀W₀, it took 0.3 eV off the gap in the median, and up to 1.4. Here k is in the reciprocal axes of the conventional cell."]}, "run_times": {"this_calculation": ["The learned potential PET-OMat, first guess at the structure, which DFT may not use (34 atoms): 12 s on 4 vCPUs (AMD EPYC).", "BLYP single point (34 atoms, 24 k-points, spin-polarised): 9 s on 16 vCPUs (AMD EPYC).", "BLYP relaxation, 3 runs (34 atoms): from 16 s (18 k-points, 7 steps) to 31 s (80 k-points, 2 steps) on 16 vCPUs (AMD EPYC), summing to 70 s.", "BLYP single point with band energies, 3 runs (34 atoms, 18 k-points): from 15 s (bands at 45 k-points) to 53 s (bands at 82 k-points) on 16 vCPUs, summing to 87 s.", "Together these used 45 vCPU-minutes."]}}